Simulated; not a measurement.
{"formula": "NbNi15Sb4", "space_group": "P4/mmm", "property": "Bader charges", "method": {"name": "r²SCAN, with Bader's analysis of the density", "program": "our DFT code", "known_error": "In our tests on over 100 crystals, our DFT code's and VASP's mean charges of an element differed by 0.01 e in the median, and by about 0.3 e at most, in perchlorates, where our DFT code's match a calculation with all the electrons."}, "notes": ["Sites are numbered by element in the order of the structure's list, and are given only where an element's atoms differ by 0.05 e or more.", "A Bader charge is not an oxidation state: in a salt it's usually smaller, and in an alloy it also counts how the atoms share the space.", "Our own script averages the atoms' charges, and gives any maximum of the density on a bond between two like atoms of a non-metal or metalloid to those atoms.", "Electrons between the atoms, as in an electride, count as an atom's unless the density has a maximum there.", "The values leave out spin–orbit coupling."], "caution": "The crystal's structure or ground state is in some doubt; see the notes after the results.", "values": {"mean_charges_e": {"Nb": 1.28, "Ni": -0.16, "Sb": 0.27}, "charges_of_unlike_sites_e": {"Ni1": -0.35, "Ni2": -0.1, "Ni3": -0.11, "Ni4": -0.1, "Ni5": -0.25, "Ni6": -0.09, "Sb1": 0.24, "Sb2": 0.3}, "mean_basin_volumes_Å3": {"Nb": 12.2, "Ni": 11.5, "Sb": 16.4}}, "structure": {"cell": {"a": 3.683, "c": 18.429}, "sites": [["Nb", "1a", 0, 0, 0], ["Ni", "1c", 0.5, 0.5, 0], ["Ni", "2e", 0, 0.5, 0.5], ["Ni", "2h", 0.5, 0.5, 0.1976], ["Ni", "2h", 0.5, 0.5, 0.3997], ["Ni", "4i", 0, 0.5, 0.0955], ["Ni", "4i", 0, 0.5, 0.2988], ["Sb", "2g", 0, 0, 0.1989], ["Sb", "2g", 0, 0, 0.3994]], "relaxed_in": "r²SCAN", "starting_structure": "a calculated one from the Alexandria database"}, "ground_state": {"method": "r²SCAN", "program": "our DFT code", "energy_above_hull_meV_per_atom": 39, "magnetic_order": "ferromagnetic", "kind_of_order_is_decided_in_this_method": false}, "notes_on_the_results": {"notes": ["The remaining notes are on the crystal's structure and ground state.", "The magnetic order is undecided, since the lowest states are too close to rank with confidence. DFT often gives a metal weak moments that the real one lacks, so this one's may not be real."]}, "run_times": {"this_property": ["Our DFT code, r²SCAN single point with Bader charges (20 atoms, 900 k-points, spin-polarised): 1.7 min on 16 vCPUs (AMD EPYC)."]}}